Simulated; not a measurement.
{"formula": "Hf2Cu2Ga", "space_group": "P4/mbm", "property": "Bader charges", "method": {"name": "r²SCAN, with Bader's analysis of the density", "program": "our DFT code", "known_error": "In our tests on over 100 crystals, our DFT code's and VASP's mean charges of an element differed by 0.01 e in the median, and by about 0.3 e at most, in perchlorates, where our DFT code's match a calculation with all the electrons."}, "notes": ["A Bader charge is not an oxidation state: in a salt it's usually smaller, and in an alloy it also counts how the atoms share the space.", "Our own script averages the atoms' charges, and gives any maximum of the density on a bond between two like atoms of a non-metal or metalloid to those atoms.", "Electrons between the atoms, as in an electride, count as an atom's unless the density has a maximum there.", "The values leave out spin–orbit coupling."], "values": {"mean_charges_e": {"Hf": 1.5, "Cu": -1.21, "Ga": -0.6}, "mean_basin_volumes_Å3": {"Hf": 14.8, "Cu": 16.7, "Ga": 19.0}}, "structure": {"cell": {"a": 6.509, "c": 3.867}, "sites": [["Hf", "4g", 0.17, 0.67, 0], ["Cu", "4h", 0.3693, 0.8693, 0.5], ["Ga", "2b", 0, 0, 0.5]], "relaxed_in": "r²SCAN", "starting_structure": "a calculated one from the Alexandria database"}, "ground_state": {"method": "r²SCAN", "program": "our DFT code", "energy_above_hull_meV_per_atom": 46, "magnetic_order": "none"}, "run_times": {"this_property": ["Our DFT code, r²SCAN single point with Bader charges (10 atoms, 512 k-points): 37 s on 4 vCPUs (Intel Xeon)."]}}